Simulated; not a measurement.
{"formula": "Ag6Au5", "space_group": "C2/m", "property": "plasma frequency and Fermi velocity", "method": {"name": "r²SCAN", "program": "The DFT code and BoltzTraP2 26.3.1", "known_error": "In our tests on 28 metals, its plasma frequencies missed the measured ones by 13% in the median and were mostly too high, most of all in the magnets Fe and FeSn, at 1.7 and 2.6 times the measured."}, "notes": ["BoltzTraP2 interpolated the bands from 6521 irreducible k-points. The sums over the Fermi surface are at 300 K, without spin–orbit coupling. The plasma frequency is Drude's, unscreened. All electrons are taken to have one mean free path λ, which isn't calculated. Correlations that make electrons heavier are left out."], "structure": {"cell": {"a": 8.295, "b": 10.847, "c": 4.809, "beta": 113.34}, "sites": [["Ag", "4i", 0.3153, 0, 0.8641], ["Ag", "8j", 0.1863, 0.3603, 0.6355], ["Au", "2a", 0, 0, 0], ["Au", "4g", 0, 0.2736, 0], ["Au", "4h", 0, 0.1339, 0.5]], "relaxed_in": "r²SCAN", "starting_structure": "a calculated one from the Alexandria database"}, "values": {"plasma_frequency_eV": 6.82, "rms_fermi_velocity_1e5_m_per_s": 11.0, "resistivity_times_mean_free_path_1e-16_ohm_m2": 12.1, "lowest_plasma_frequency_eV": 5.58, "highest_plasma_frequency_eV": 7.72, "resistivity_times_mean_free_path_along_best_axis_1e-16_ohm_m2": 9.85, "resistivity_times_mean_free_path_along_worst_axis_1e-16_ohm_m2": 17.0}, "ground_state": {"method": "r²SCAN", "program": "dft", "energy_above_hull_meV_per_atom": 58, "magnetic_order": "none"}, "notes_on_the_results": {"notes": ["The plasma frequency is 7.72 eV along c, 6.97 along b and 5.58 normal to the bc plane, with a root mean square of 6.82. On their own k-mesh, these sums have 0.27 states per eV and atom at the Fermi level.", "The resistivity times λ is 9.85 × 10⁻¹⁶ Ω m² along c, 11.4 along b and 17.0 normal to the bc plane, with a harmonic mean of 12.1."]}, "run_times": {"this_property": ["r²SCAN single point with band energies, 22 runs (11 atoms, 224 k-points): from 17 s (bands at 415 k-points) to 53 s (bands at 320 k-points) on 16 vCPUs, summing to 11 min.", "BoltzTraP2, band interpolation and Boltzmann transport, 4 runs (11 atoms, 6 bands): from 10 s (126 irreducible k-points) to 43 s (2,314 irreducible k-points) on 4 vCPUs (AMD EPYC), summing to 81 s.", "BoltzTraP2, band interpolation and Boltzmann transport (11 atoms, 6 bands, 6,521 irreducible k-points): 1.8 min on 32 vCPUs (Intel Xeon).", "Together these used 3.9 vCPU-hours."]}}